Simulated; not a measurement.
{"molecule": "TiCpF3", "what": "The cross section and rate for the ionisation of (cyclopentadienyl)trifluorotitanium by electrons, with its polarisability, in the gas", "formula": "C5H5F3Ti", "ligands": {"Cp": "cyclopentadienyl"}, "about": "Each species is calculated as one molecule in vacuum, in its lowest form found. Molecules are chosen to fill series, and some have never been made.", "series": ["The ions of MCpF3, in the gas", "The ions of TiF3X, in the gas", "The ions of TiCpX3, in the gas", "The ions of TiCpFₙ, in the gas"], "method": {"structure": "The lowest form found of the neutral, a singlet, from starts that the learned potential OrbMol-v2 proposed. It was relaxed in ωB97X-D3(BJ), in PySCF.", "cross_section": "The binary-encounter-Bethe (BEB) model of Kim and Rudd (Phys. Rev. A 50, 3954), a formula with no fitted constant, on the binding and kinetic energies of Hartree–Fock orbitals from PySCF 2.15.1. Those are in def2-TZVP. The level with the largest share (99%) of the orbital that ωB97X-D3(BJ)'s ion lacks is moved to ωB97M-V's vertical ionisation energy, as is any that lies above that, and the others keep Hartree–Fock's energies, which are often too deep. The rates depend strongly on those levels, so they're rougher than the peak. It's the total over all the ions that a collision gives, but leaves out excitation followed by autoionisation. Orbitals of like energies are listed together. Atoms beyond Ne have that basis uncontracted, and SBKJC core potentials, after Huo and Kim (Chem. Phys. Lett. 319, 576). Ionisation from those cores is left out.", "on_G₀W₀'s_levels": "The same sum, on ωB97X-D3(BJ)'s orbitals in that basis, with their binding energies from PySCF's G₀W₀ (density-fitted, by analytic continuation), and with no level moved. Each estimates a band of the photoelectron spectrum, without spin–orbit coupling, though beyond about 20 eV a real band often breaks up into satellites. Levels that DFT puts deeper than 40 eV only keep DFT's energies, and are marked so. A level's make-up is Löwdin's, in the free atoms' orbitals.", "dipole_and_polarisability": "ωB97M-V without its VV10 term, in PySCF, with all electrons in x2c-TZVPPall and diffuse functions. The polarisability is the electronic part alone, from the dipole in small static fields."}, "checks_against_measurements": ["On 1 measured peak cross section of a transition metal's compound, BEB on Hartree–Fock's levels is off by 0.30 Å² (2.0%), but that is too few to judge. BEB on G₀W₀'s levels is off by 9.7%.", "The rates, and the cross sections away from the peak, aren't checked.", "On 23 measured first photoelectron bands of transition metals' compounds (mostly closed shells), G₀W₀ is off by a mean of 0.25 eV (2.6%) and at most 0.7 eV, which passes the limit of 5% that was set beforehand. Their deeper levels aren't checked.", "On 16 measured polarisabilities (of hydrides, halides, three metallocenes and OsO4), ωB97M-V is off by a mean of 0.31 Å³ (3.6%), which passes the limit of 6% that was set beforehand, as do its trends. It had no case like this one, so this counts as unchecked."], "vertical_ionisation_energy_eV": {"ωB97M-V": 9.95, "PBE0-D3(BJ)": 9.9, "r²SCAN-D4": 9.74, "B2GP-PLYP-D3(BJ)": 9.99}, "Hartree–Fock_orbitals_[binding_eV,kinetic_eV,electrons]": [[10.4, 37.2, 4, "moved to the ionisation energy"], [15.6, 36.8, 6], [16.1, 36.4, 4], [16.4, 84.1, 2], [16.8, 80.8, 4], [17.5, 78.1, 6], [17.9, 74.7, 2], [18.0, 85.5, 4], [20.4, 26.8, 2], [21.3, 36.3, 4], [27.5, 41.7, 4], [33.3, 38.8, 2], [41.5, 107.4, 6], [54.3, 66.3, 6], [84.6, 37.7, 2], [306.9, 435.9, 10], [714.6, 1013.4, 6]], "BEB_cross_section_Å²": {"10 eV": 0.0107, "12 eV": 0.509, "15 eV": 1.21, "20 eV": 3.42, "30 eV": 8.15, "50 eV": 12.8, "70 eV": 14.5, "100 eV": 14.9, "200 eV": 12.8, "500 eV": 8.02, "1000 eV": 5.01}, "its_peak": {"eV": 94, "Å²": 14.9}, "BEB_rate_coefficient_for_Maxwellian_electrons_m³_per_s": {"kT = 2 eV": {"value": 2.4e-16, "with_the_methods'_highest_and_lowest_ionisation_energies": [2.3e-16, 2.7e-16]}, "kT = 3 eV": {"value": 1.9e-15, "with_the_methods'_highest_and_lowest_ionisation_energies": [1.9e-15, 2.1e-15]}, "kT = 5 eV": {"value": 1.3e-14, "with_the_methods'_highest_and_lowest_ionisation_energies": [1.3e-14, 1.4e-14]}, "kT = 10 eV": {"value": 8.1e-14, "with_the_methods'_highest_and_lowest_ionisation_energies": [8e-14, 8.3e-14]}}, "on_G₀W₀'s_levels": {"G₀W₀_levels_[binding_eV,kinetic_eV,electrons,make-up]": [[10.0, 42.6, 4, "79% C 2p"], [13.9, 84.0, 2, "92% F 2p"], [14.2, 44.3, 4, "66% C 2p"], [14.2, 60.2, 2, "46% F 2p, 44% C 2p"], [14.2, 77.7, 4, "84% F 2p"], [14.7, 41.4, 4, "62% C 2p, 22% H 1s"], [15.0, 75.9, 6, "80% F 2p"], [15.2, 54.3, 2, "46% F 2p, 45% C 2p"], [15.4, 86.6, 4, "80% F 2p"], [18.5, 27.0, 2, "55% C 2p, 29% H 1s"], [19.0, 37.1, 4, "49% C 2p, 25% C 2s"], [23.6, 42.5, 4, "55% C 2s, 29% C 2p"], [28.1, 39.7, 2, "62% C 2s, 25% C 2p"], [35.1, 109.1, 6, "90% F 2s"], [46.5, 65.1, 6, "95% Ti 3p", "DFT's"], [71.7, 37.1, 2, "97% Ti 3s", "DFT's"], [280.7, 435.4, 10, "99% C 1s", "DFT's"], [673.2, 1012.9, 6, "100% F 1s", "DFT's"]], "BEB_cross_section_Å²": {"12 eV": 0.443, "15 eV": 1.31, "20 eV": 4.67, "30 eV": 10.2, "50 eV": 15.4, "70 eV": 17.1, "100 eV": 17.4, "200 eV": 14.8, "500 eV": 9.24, "1000 eV": 5.75}, "its_peak": {"eV": 90, "Å²": 17.5}, "BEB_rate_coefficient_for_Maxwellian_electrons_m³_per_s": {"kT = 2 eV": 2.5e-16, "kT = 3 eV": 2.3e-15, "kT = 5 eV": 1.7e-14, "kT = 10 eV": 1e-13}, "agreement": "Its first level, at 10.01 eV, is 1% above ωB97M-V's vertical ionisation energy. Its peak is 17% above that on Hartree–Fock's levels, and its rate at kT = 3 eV is 18% above theirs."}, "in_ωB97M-V": {"dipole_moment_D": 3.81, "mean_polarisability_Å³": 12.4}, "atoms_in_ωB97X-D3(BJ)_Å": "Ti 0.000 0.000 0.000; C -0.774 2.161 -0.507; C -1.368 1.254 -1.424; C -0.334 0.696 -2.219; C 0.896 1.237 -1.779; C 0.623 2.145 -0.719; H -1.298 2.709 0.276; H -2.426 0.996 -1.474; H -0.460 -0.075 -2.978; H 1.887 0.963 -2.143; H 1.369 2.683 -0.134; F -1.007 0.175 1.449; F 1.647 -0.198 0.628; F -0.427 -1.603 -0.628", "run_times": ["ωB97X-D3(BJ) relaxations of a neutral species, with its vibrations, and its single points in four functionals and with spin–orbit coupling, and its ions at that structure, its Hartree–Fock orbitals and its dipole in small fields, in PySCF (14 atoms): 1,156 s on 8 vCPUs (AMD EPYC).", "ωB97X-D3(BJ) single points of a neutral and its cation, with the neutral's Hartree–Fock orbitals and G0W0 levels, in PySCF (14 atoms): 123 s on 8 vCPUs (Intel Xeon)."]}